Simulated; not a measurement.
{"formula": "InSbS3", "space_group": "Pnma", "property": "Bader charges", "method": {"name": "r²SCAN+rVV10, with Bader's analysis of the density", "program": "our DFT code", "known_error": "In our tests on over 100 crystals, our DFT code's and VASP's mean charges of an element differed by 0.01 e in the median, and by about 0.3 e at most, in perchlorates, where our DFT code's match a calculation with all the electrons."}, "notes": ["Sites are numbered by element in the order of the structure's list, and are given only where an element's atoms differ by 0.05 e or more.", "A Bader charge is not an oxidation state: in a salt it's usually smaller, and in an alloy it also counts how the atoms share the space.", "Our own script averages the atoms' charges, and gives any maximum of the density on a bond between two like atoms of a non-metal or metalloid to those atoms.", "The values leave out spin–orbit coupling.", "The remaining notes are on the crystal's structure and ground state.", "The gap in r²SCAN+rVV10 is typically 20 to 30% too narrow, by our tests."], "caution": "The crystal's structure or ground state is in some doubt; see the notes after the results.", "structure": {"cell": {"a": 9.325, "b": 3.824, "c": 13.277}, "sites": [["In", "4c", 0.1526, 0.25, 0.0438], ["Sb", "4c", 0.0268, 0.25, 0.6505], ["S", "4c", 0.001, 0.25, 0.8833], ["S", "4c", 0.1587, 0.25, 0.484], ["S", "4c", 0.3095, 0.25, 0.2082]], "relaxed_in": "r²SCAN+rVV10", "starting_structure": "a calculated one from the Materials Project"}, "values": {"mean_charges_e": {"In": 1.43, "Sb": 1.28, "S": -0.9}, "charges_of_unlike_sites_e": {"S1": -0.95, "S2": -0.94, "S3": -0.82}, "mean_basin_volumes_Å3": {"In": 15.0, "Sb": 23.2, "S": 26.7}}, "ground_state": {"method": "r²SCAN+rVV10", "program": "our DFT code", "energy_above_hull_meV_per_atom": 0, "magnetic_order": "none"}, "notes_on_the_results": {"notes": ["The remaining notes are on the crystal's structure and ground state.", "Learned potentials relaxed some other structures of this formula and put them higher, and DFT didn't calculate them, so one may still be lower."]}, "run_times": {"this_property": ["Our DFT code, r²SCAN+rVV10 single point with Bader charges (20 atoms, 84 k-points): 13 s on 16 vCPUs (AMD EPYC)."]}}